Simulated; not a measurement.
{"formula": "CoSn3", "space_group": "I4_1/acd", "property": "magnetic moments under pressure", "method": {"name": "r²SCAN, from cells of slightly less and more volume with the shape and atoms relaxed, at 0 K", "program": "dft", "known_error": "In our tests of r²SCAN on three strongly magnetic metals, the net moment's fall with pressure was within 12% of the measured one in two of them, but three times too small in YFe₂, and in 29 crystals whose d ln m/d ln V was 1 or more, another meta-GGA found no magnetic order in half, and typically differed by a factor of two in the rest."}, "notes": ["The values leave out spin–orbit coupling.", "The remaining notes are on the crystal's structure and ground state.", "r²SCAN puts the magnetic metals Cr, Fe and Co too low in energy beside many of their compounds, so one that has been made can seem unstable, most of all where that element is among its competing phases. r²SCAN puts grey tin, the reference for Sn, about 0.1 eV per atom too far below white tin, the metal (against the real difference in Mehl et al., arXiv:2010.07168). So a metal's formation energy can be about 0.1 eV too high for each Sn atom, as our fit to measured intermetallics also finds, with a wide scatter. That changes its energy above the hull only where elemental Sn is a competing phase.", "r²SCAN can give a metal moments that are too large, or that the real one lacks, and can choose the wrong order."], "caution": "Some of these results are doubtful; see the notes after them.", "structure": {"origin_choice": 2, "cell": {"a": 6.268, "c": 34.27}, "sites": [["Co", "16d", 0, 0.25, 0.3355], ["Sn", "16f", 0.162, 0.412, 0.125], ["Sn", "32g", 0.199, 0.0522, 0.0424]], "relaxed_in": "r²SCAN", "starting_structure": "a calculated one from the Materials Project"}, "values": {"log_moment_slope_with_log_volume": 5.22, "hydrostatic_bulk_modulus_GPa": 48.6}, "ground_state": {"method": "r²SCAN", "program": "dft", "energy_above_hull_meV_per_atom": 91, "magnetic_order": "antiferromagnetic"}, "notes_on_the_results": {"notes": ["With 2% less and more volume (steps of 0.02 in ln V), and the shape and atoms relaxed, in the same magnetic order, the pressure changes by +1.11 and −0.83 GPa, which is a bulk modulus of 48.6 GPa. Each 1% of volume changes a by 0.25% and c by 0.51%.", "The integral of the spin density's size, which is 0.34 μB per atom, changes by −11.75% when squeezed and by +9.11% when stretched, so d ln m/d ln V is 5.22.", "Its elastic constants give a hydrostatic bulk modulus of 52.1 GPa instead, so the modulus and any slopes are rough."]}, "run_times": {"this_property": ["r²SCAN relaxation in a fixed cell, 7 runs (32 atoms, 128 k-points, spin-polarised): from 2.7 min (3 steps) to 4.4 min (5 steps) on 16 vCPUs (AMD EPYC), summing to 24 min."]}}